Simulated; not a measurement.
{"material": "Sr(001) on TaN-ended TaN(0001) (ε-TaN structure)", "family": "metal films on ceramics with which they would react", "design": {"metal": "Sr(001)", "substrate": "epsilon-TaN(0001):TaN"}, "interface": "Sr(001) on TaN-ended TaN(0001) (ε-TaN structure)", "metal_structure": "fcc", "model": "A clean film on a clean face, at 0 K. It is strained to a common cell with at least six of its atoms to a layer, and never to a smaller one or a multiple of that, even where the two lattices match, so it usually meets the face at many different sites. The work of adhesion is the work to part them, or twice the metal's surface energy if that is less. The contact angle follows from it by the Young–Dupré equation.", "method": "r²SCAN+rVV10 with PAW at 450 eV, in the DFT code. The learned potential PET-MAD searched for the face's reconstruction and the film's placing, and DFT relaxed the lowest that it found, with the ceramic's lower half held and the film's outer layers rigid. There is no dipole correction. Each material's crystal and surface energy, and an insulator's band edges, were calculated once beforehand, and aren't among this design's timed runs.", "check_against_measurements": {"summary": "This method failed its check. On 45 pairs that would react, changes in the work of adhesion were 1.3 J/m² from those of liquid drops, mostly read at second hand, where 0.45 was allowed and predicting none gives 0.94. Under half of the large changes had the right sign. The drops' works were divided by 0.78, for temperature. A real drop lies on the products of its reaction, while this film lies on the unreacted crystal. The angle was not scored, and the height and any barrier are unchecked.", "properties": {}}, "known_limit": "The work to part is the strained film's, while the metal's surface energy is the unstrained one. The contact angle, the cap on the work of adhesion and any interface energy therefore mix the two, and may be biased where the strain changes the film's area by over 5%, as it does in this cell. The size of that bias wasn't calculated.", "warnings": ["This face's ending names its highest atoms, or an ionic crystal's highest cation, which needn't make up its whole outer plane."], "caution": "Some of these results are doubtful; see the notes after them.", "work_of_adhesion_J_per_m2": 0.84, "work_to_part_J_per_m2": 2.63, "work_to_part_before_sides_relax_J_per_m2": 3.17, "work_to_part_by_PET_MAD_J_per_m2": 2.25, "given_back_as_sides_relax_J_per_m2": {"film": 0.24, "ceramic": 0.31}, "contact_angle_degrees": 0, "metal_surface_energy_J_per_m2": 0.42, "ceramic_surface_energy_mean_of_both_faces_J_per_m2": 3.96, "first_layer_above_highest_ceramic_atom_angstrom": 1.89, "first_layer_to_nearest_ceramic_atom": {"Sr–Ta": {"least_angstrom": 3.27, "mean_angstrom": 3.31, "film_atoms": 6, "film_atoms_near_the_least": 6, "near_means_within_angstrom": 0.35}, "Sr–N": {"least_angstrom": 2.37, "mean_angstrom": 2.42, "film_atoms": 6, "film_atoms_near_the_least": 6, "near_means_within_angstrom": 0.35}}, "in_the_top_angstrom_of_a_cell_of_the_bare_face": "1 Ta and 3 N", "area_angstrom2": 116.6, "film_principal_strains": [0.0477, 0.0082], "angle_as_laid_between_film_shortest_in_plane_bond_and_face_shortest_repeat_degrees": 0.0, "k_mesh": [3, 2, 1], "crystals": ["TaN is indexed in P-62m, with a = 5.189 Å, c = 2.904 Å, as DFT relaxed it. It started from the Crystallography Open Database's entry 2106407, which PET-MAD relaxed first."], "structure_relaxed_by_PET_MAD": {"cell_angstrom": [[7.784, 4.494, 0.0], [-10.378, 8.988, 0.0], [0.0, 0.0, 29.548]], "elements": ["Ta", "Ta", "Ta", "Ta", "Ta", "N", "N", "N", "N", "N", "N", "N", "N", "N", "N", "N", "N", "N", "N", "N", "Ta", "Ta", "Ta", "Ta", "Ta", "Ta", "Ta", "Ta", "Ta", "Ta", "Ta", "Ta", "Ta", "Ta", "Ta", "N", "N", "N", "N", "N", "N", "N", "N", "N", "N", "N", "N", "N", "N", "N", "Ta", "Ta", "Ta", "Ta", "Ta", "Ta", "Ta", "Ta", "Ta", "Ta", "Ta", "Ta", "Ta", "Ta", "Ta", "N", "N", "N", "N", "N", "N", "N", "N", "N", "N", "N", "N", "N", "N", "N", "Ta", "Ta", "Ta", "Ta", "Ta", "Ta", "Ta", "Ta", "Ta", "Ta", "Sr", "Sr", "Sr", "Sr", "Sr", "Sr", "Sr", "Sr", "Sr", "Sr", "Sr", "Sr", "Sr", "Sr", "Sr", "Sr", "Sr", "Sr", "Sr", "Sr", "Sr", "Sr", "Sr", "Sr"], "positions_angstrom": [[-5.19, 9.011, 12.565], [-2.574, 4.47, 12.556], [0.028, 9.017, 12.597], [-0.015, -0.075, 12.592], [2.542, 4.544, 12.596], [-3.26, 8.976, 12.609], [-0.631, 4.489, 12.728], [1.954, 8.984, 12.655], [-8.465, 8.982, 12.669], [4.476, 4.484, 12.623], [-3.522, 6.127, 12.614], [-0.92, 1.63, 12.651], [1.596, 6.233, 12.736], [-0.977, 10.677, 12.744], [-6.162, 10.675, 12.658], [-6.165, 7.342, 12.639], [4.205, 7.314, 12.641], [-0.945, 7.352, 12.619], [-3.616, 11.745, 12.751], [1.633, 2.843, 12.632], [-5.18, 5.996, 11.368], [5.194, 5.986, 11.362], [0.013, 5.997, 11.341], [-2.6, 10.488, 11.341], [2.59, 1.494, 11.362], [-2.588, 7.48, 11.345], [-0.001, 3.0, 11.332], [2.587, 7.494, 11.325], [-7.798, 7.488, 11.332], [5.18, 2.986, 11.327], [-5.19, 8.986, 9.769], [-2.586, 4.489, 9.77], [-0.0, 8.995, 9.781], [-0.004, -0.008, 9.785], [2.59, 4.499, 9.782], [-3.157, 8.987, 9.817], [-0.557, 4.497, 9.82], [2.033, 8.995, 9.82], [-8.351, 8.992, 9.824], [4.622, 4.497, 9.82], [-3.608, 6.248, 9.815], [-1.014, 1.753, 9.822], [1.577, 6.256, 9.817], [-1.02, 10.746, 9.821], [-6.21, 10.742, 9.817], [-6.204, 7.229, 9.822], [4.176, 7.227, 9.818], [-1.011, 7.233, 9.817], [-3.615, 11.717, 9.82], [1.582, 2.737, 9.82], [-5.189, 5.992, 8.369], [5.189, 5.992, 8.369], [0.0, 5.992, 8.369], [-2.594, 10.486, 8.369], [2.594, 1.498, 8.369], [-2.594, 7.49, 8.369], [0.0, 2.996, 8.369], [2.594, 7.49, 8.369], [-7.784, 7.49, 8.369], [5.189, 2.996, 8.369], [-5.189, 8.988, 6.877], [-2.595, 4.494, 6.877], [-0.0, 8.988, 6.877], [-0.0, 0.001, 6.877], [2.594, 4.494, 6.877], [-3.161, 8.988, 6.921], [-0.566, 4.495, 6.921], [2.028, 8.988, 6.921], [-8.35, 8.988, 6.921], [4.623, 4.495, 6.921], [-3.609, 6.251, 6.923], [-1.014, 1.757, 6.923], [1.58, 6.251, 6.923], [-1.014, 10.745, 6.923], [-6.204, 10.745, 6.923], [-6.204, 7.231, 6.92], [4.174, 7.231, 6.92], [-1.015, 7.231, 6.92], [-3.61, 11.725, 6.92], [1.58, 2.737, 6.92], [-5.188, 5.993, 5.5], [5.19, 5.993, 5.5], [0.0, 5.993, 5.5], [-2.594, 10.487, 5.5], [2.595, 1.499, 5.5], [-2.597, 7.49, 5.5], [-0.002, 2.997, 5.5], [2.592, 7.49, 5.5], [-7.786, 7.49, 5.5], [5.187, 2.997, 5.5], [-2.282, 16.014, 14.649], [-3.135, 19.619, 14.673], [-5.208, 23.485, 14.677], [2.348, 16.722, 14.629], [-7.576, 16.673, 14.625], [-10.122, 21.195, 14.647], [-2.454, 12.681, 18.051], [-4.641, 16.373, 18.033], [-6.657, 20.15, 17.736], [1.47, 14.773, 18.088], [-0.615, 18.514, 18.025], [-2.718, 22.404, 18.032], [-1.528, 15.608, 21.015], [-3.69, 19.353, 21.015], [-5.852, 23.098, 21.015], [2.364, 17.855, 21.015], [-7.581, 17.106, 21.015], [-9.744, 20.851, 21.015], [-2.392, 12.612, 24.048], [-4.554, 16.357, 24.048], [-6.717, 20.102, 24.048], [1.499, 14.859, 24.048], [-0.663, 18.604, 24.048], [-2.825, 22.349, 24.048]]}, "structure_relaxed_by_DFT": {"cell_angstrom": [[7.784, 4.494, 0.0], [-10.378, 8.988, 0.0], [0.0, 0.0, 29.548]], "elements": ["Ta", "Ta", "Ta", "Ta", "Ta", "N", "N", "N", "N", "N", "N", "N", "N", "N", "N", "N", "N", "N", "N", "N", "Ta", "Ta", "Ta", "Ta", "Ta", "Ta", "Ta", "Ta", "Ta", "Ta", "Ta", "Ta", "Ta", "Ta", "Ta", "N", "N", "N", "N", "N", "N", "N", "N", "N", "N", "N", "N", "N", "N", "N", "Ta", "Ta", "Ta", "Ta", "Ta", "Ta", "Ta", "Ta", "Ta", "Ta", "Ta", "Ta", "Ta", "Ta", "Ta", "N", "N", "N", "N", "N", "N", "N", "N", "N", "N", "N", "N", "N", "N", "N", "Ta", "Ta", "Ta", "Ta", "Ta", "Ta", "Ta", "Ta", "Ta", "Ta", "Sr", "Sr", "Sr", "Sr", "Sr", "Sr", "Sr", "Sr", "Sr", "Sr", "Sr", "Sr", "Sr", "Sr", "Sr", "Sr", "Sr", "Sr", "Sr", "Sr", "Sr", "Sr", "Sr", "Sr"], "positions_angstrom": [[-5.185, 9.0, 12.489], [-2.586, 4.472, 12.489], [0.034, 9.014, 12.517], [-0.012, -0.06, 12.519], [2.552, 4.537, 12.521], [-3.246, 8.972, 12.575], [-0.618, 4.487, 12.697], [1.972, 8.988, 12.613], [-8.447, 8.982, 12.634], [4.496, 4.489, 12.589], [-3.527, 6.146, 12.587], [-0.942, 1.648, 12.617], [1.592, 6.245, 12.69], [-0.981, 10.696, 12.7], [-6.166, 10.679, 12.624], [-6.162, 7.319, 12.605], [4.204, 7.297, 12.606], [-0.955, 7.346, 12.589], [-3.614, 11.736, 12.705], [1.625, 2.83, 12.607], [-5.177, 6.001, 11.358], [5.193, 5.984, 11.347], [0.006, 5.992, 11.339], [-2.598, 10.488, 11.331], [2.588, 1.496, 11.361], [-2.587, 7.483, 11.331], [-0.005, 2.999, 11.324], [2.594, 7.491, 11.318], [-7.79, 7.487, 11.322], [5.182, 2.987, 11.32], [-5.191, 8.993, 9.747], [-2.588, 4.49, 9.752], [0.003, 8.997, 9.759], [-0.004, -0.01, 9.763], [2.585, 4.501, 9.76], [-3.156, 8.987, 9.806], [-0.556, 4.495, 9.812], [2.037, 8.992, 9.81], [-8.349, 8.989, 9.814], [4.62, 4.496, 9.811], [-3.608, 6.251, 9.805], [-1.015, 1.754, 9.813], [1.571, 6.261, 9.808], [-1.021, 10.752, 9.812], [-6.213, 10.749, 9.808], [-6.203, 7.229, 9.81], [4.177, 7.222, 9.807], [-1.009, 7.232, 9.811], [-3.615, 11.711, 9.809], [1.58, 2.733, 9.814], [-5.189, 5.992, 8.369], [5.189, 5.992, 8.369], [0.0, 5.992, 8.369], [-2.594, 10.486, 8.369], [2.594, 1.498, 8.369], [-2.594, 7.49, 8.369], [0.0, 2.996, 8.369], [2.594, 7.49, 8.369], [-7.784, 7.49, 8.369], [5.189, 2.996, 8.369], [-5.189, 8.988, 6.877], [-2.595, 4.494, 6.877], [-0.0, 8.988, 6.877], [-0.0, 0.001, 6.877], [2.594, 4.494, 6.877], [-3.161, 8.988, 6.921], [-0.566, 4.495, 6.921], [2.028, 8.988, 6.921], [-8.35, 8.988, 6.921], [4.623, 4.495, 6.921], [-3.609, 6.251, 6.923], [-1.014, 1.757, 6.923], [1.58, 6.251, 6.923], [-1.014, 10.745, 6.923], [-6.204, 10.745, 6.923], [-6.204, 7.231, 6.92], [4.174, 7.231, 6.92], [-1.015, 7.231, 6.92], [-3.61, 11.725, 6.92], [1.58, 2.737, 6.92], [-5.188, 5.993, 5.5], [5.19, 5.993, 5.5], [0.0, 5.993, 5.5], [-2.594, 10.487, 5.5], [2.595, 1.499, 5.5], [-2.597, 7.49, 5.5], [-0.002, 2.997, 5.5], [2.592, 7.49, 5.5], [-7.786, 7.49, 5.5], [5.187, 2.997, 5.5], [-2.345, 16.05, 14.594], [-3.209, 19.628, 14.63], [-5.176, 23.463, 14.616], [2.359, 16.705, 14.575], [-7.58, 16.701, 14.585], [-10.107, 21.188, 14.599], [-2.462, 12.696, 17.94], [-4.678, 16.399, 17.982], [-6.643, 20.168, 17.7], [1.493, 14.74, 18.029], [-0.618, 18.475, 17.911], [-2.671, 22.405, 17.914], [-1.521, 15.602, 20.91], [-3.684, 19.347, 20.91], [-5.846, 23.092, 20.91], [2.37, 17.849, 20.91], [-7.575, 17.1, 20.91], [-9.737, 20.845, 20.91], [-2.386, 12.606, 23.943], [-4.548, 16.351, 23.943], [-6.71, 20.096, 23.943], [1.506, 14.853, 23.943], [-0.657, 18.598, 23.943], [-2.819, 22.343, 23.943]]}, "work_of_adhesion_is_capped": "The calculated work to part is larger than the metal's own work of cohesion, so the work of adhesion is the latter. The work to part is the interface's, and a margin of under about 0.1 J/m² doesn't settle which would break first.", "notes_on_the_results": {"warnings": ["The first layer's atoms have moved sideways against one another by 0.8 Å in rms, so that layer has turned or rearranged under the rest of the film, and the results are for that structure. In PET-MAD this placing takes 2.25 J/m² to part, against a median of 2.25 for all 16.", "By PET-MAD's energies of known phases, these two would react, by 0.10 eV an atom. This is their contact before any new phase has grown."]}, "run_times": ["search of a film's placings with PET-MAD (114 atoms): 90 s on 16 vCPUs (AMD EPYC).", "r²SCAN+rVV10 relaxation of a slab, 5 runs (24 to 114 atoms): 34 to 392 s each on 16 vCPUs (AMD EPYC)."]}